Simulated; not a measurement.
{"formula": "CsMnF4", "space_group": "P4/n", "property": "relaxed structure and formation energy", "method": {"name": "r²SCAN+U (U = 1.7 eV on Mn)", "program": "dft", "known_error": "On oxides and halides with a U in our tests, it missed measured formation enthalpies by 0.03 eV per atom and volumes by 1% on average. Its competing phases and elements may have used any of our builds. Put on one zero, their energies agreed within 0.13 meV per atom in nine of ten, but about one magnetic run in fifty ended in another state."}, "notes": ["A learned potential took the relaxation's first steps, and DFT finished it. No distortion of lower symmetry was looked for, except any that an order of spins or orbitals brings, so the crystal may be unstable against one.", "The hull is built from a list of measured and predicted phases of these elements, in the same method. Most of those were relaxed by a learned potential and then loosely by DFT, which in a few left the potential's cell as it was.", "The energies of the metals with a U, and of O₂, F₂ and Cl₂, each have a shift that is fitted to measured formation enthalpies.", "In our tests on fluorides of Cr and Co, the method favoured the metal's higher valence by about 0.2 eV per metal atom, which bears on the energy above the hull.", "A label such as Cs1 counts that element's sites, in the structure's order.", "The formation energy is relative to bcc Cs, Mn's fitted energy and F₂'s fitted energy.", "In our tests on five chlorides and bromides, the gap in r²SCAN with a U was up to 1.5 eV too narrow. We have tested no fluoride, whose gap may be several eV too narrow.", "r²SCAN+U can choose the wrong magnetic order, or give one to a crystal that really has none."], "caution": "Some of these results are doubtful; see the notes after them.", "values": {"formation_energy_eV_per_atom": -2.977, "energy_above_hull_meV_per_atom": 0, "band_gap_eV": 1.99, "gap_is_direct": false, "least_direct_gap_eV": 2.12, "density_g_per_cm3": 4.35, "volume_Å3_per_atom": 16.78, "magnetic_order": "ferromagnetic", "kind_of_order_is_decided_in_this_method": false, "net_moment_μB_per_formula_unit": 4.0, "dimensions_of_bonding": 3, "is_polar": false, "nearest_neighbours_Å": {"Mn–F": 1.83, "Cs–F": 3.03}, "neighbours": {"Cs1": "12 F (4 at 3.10, 4 at 3.20 and 4 at 3.46 Å) [4 more F at 4.01 Å]", "Cs2": "12 F (4 at 3.03, 4 at 3.20 and 4 at 3.31 Å)", "Mn": "6 F (2 at 1.83, 2 at 1.88 and 2 at 2.16 Å) [MnF₆ octahedron, uneven bonds]", "F1": "2 Mn at 1.88 and 2.16 Å (161° apart) and 2 Cs at 3.20 and 3.46 Å", "F2": "1 Mn at 1.83 Å and 4 Cs at 3.03 to 3.31 Å"}, "shortest_distances_of_other_pairs_Å": {"Cs–Mn": 3.98, "Mn–Mn": 3.99}, "lowest_mixture_of_other_formulas": [{"formula": "CsMn2F6", "space_group": "Fd-3m", "share_of_atoms": 0.5, "formation_energy_eV_per_atom": -2.965, "structure_is_by_analogy": true}, {"formula": "Cs2MnF6", "space_group": "Fm-3m", "share_of_atoms": 0.5, "formation_energy_eV_per_atom": -2.954, "structure_is_from": "the Materials Project"}], "energy_above_that_mixture_meV_per_atom": -18}, "measured": ["The measured magnetic order is ferromagnetic, down to 1.5 K, by neutron diffraction, on a powder (quoted by Moron et al., Physical Review B, 1995).", "The measured Curie temperature is 18.9 K (quoted by Moron et al., Physical Review B, 1995).", "A real order can be non-collinear, or repeat over a longer distance than any of the few arrangements that are calculated.", "Measured: volume 17.45 Å³/atom (293 K, diffraction)."], "structure": {"origin_choice": 2, "cell": {"a": 7.973, "c": 6.333}, "sites": [["Cs", "2a", 0.25, 0.75, 0], ["Cs", "2c", 0.25, 0.25, 0.0574], ["Mn", "4e", 0, 0, 0.5], ["F", "8g", 0.0033, 0.7324, 0.5517], ["F", "8g", 0.0253, 0.4653, 0.784]], "relaxed_in": "r²SCAN+U (U = 1.7 eV on Mn)", "before_relaxation": {"source": "a calculated one from the Materials Project", "space_group": "P4/n", "origin_choice": 2, "cell": {"a": 7.928, "c": 6.33}, "sites": [["Cs", "2a", 0.25, 0.75, 0], ["Cs", "2c", 0.25, 0.25, 0.0559], ["Mn", "4e", 0, 0, 0.5], ["F", "8g", 0.0031, 0.7346, 0.5476], ["F", "8g", 0.0246, 0.4678, 0.7853]]}}, "notes_on_the_results": {"notes": ["Through its 6 F, Mn shares corners with 4 Mn (Mn–F–Mn 161°). That count leaves out Cs.", "Another structure of this formula, one built by analogy with a form of CsVF₄, in space group P2/c, is level with the crystal, and has nearly the same volume.", "The relaxed crystal is itself among the listed phases, one from the Materials Project, and the Materials Project or the COD lists a sample in its space group.", "The magnetic order is undecided, since the lowest states are too close to rank with confidence.", "The gap depends on the order: in r²SCAN+U and on the same k-points, another state, with opposed spins and no net moment, has a gap that is 0.09 eV wider.", "Occupations of the d shells' natural orbitals, out of 1 for each spin, with U = 1.7 eV on Mn: Mn, majority 1.00, 0.99 × 2, 0.97, 0.39 and minority 0.21, 0.11, 0.09, 0.07, 0.06.", "The electrons with a U may settle in several states, and this is the lowest that a search found in this cell.", "The band gap is indirect, from Z to a point near k = (0.4, 0.09, 0). Both edges of the gap belong to the majority spin. The least direct gap within one spin lies at a point near k = (0.29, 0.04, 0.04). Here k is in the reciprocal axes of the conventional cell."]}, "run_times": {"relaxation_and_ground_state": ["The learned potential PET-OMat, first guess at the structure, which DFT may not use (24 atoms): 11 s on 4 vCPUs (Intel Xeon).", "r²SCAN+U single point, 8 runs (24 atoms, spin-polarised): from 13 s (3×3×3 k-mesh, light settings) to 26 s (24 k-points) on 4 vCPUs (AMD EPYC), summing to 2.4 min.", "r²SCAN+U single point, 13 runs (spin-polarised, light settings): from 9 s to 22 s (both of those: 48 atoms, 16 k-points) on 16 vCPUs (AMD EPYC), summing to 3.3 min.", "r²SCAN+U search for the lowest filling of the orbitals, 2 runs (24 atoms, 8 k-points, spin-polarised, light settings): 21 to 22 s each on 4 vCPUs (AMD EPYC).", "r²SCAN+U relaxation, 5 runs (spin-polarised): from 17 s (24 atoms, 24 k-points, 5 steps) to 57 s (48 atoms, 64 k-points, 2 steps) on 16 vCPUs (AMD EPYC), summing to 2.2 min.", "r²SCAN+U single point with band energies, 3 runs (24 atoms, 128 k-points, spin-polarised): from 19 s (bands at 20 k-points) to 22 s (bands at 29 k-points) on 16 vCPUs (AMD EPYC), summing to 62 s.", "Together these used 2.0 vCPU-hours."]}}